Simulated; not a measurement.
{"material": "amorphous Ge₂₄Sn₈Te₆₈", "family": "selector and phase-change alloys", "design": {"base": "Te", "second": "Ge", "second_percent": 24, "third": "Sn", "third_percent": 8, "fourth": null, "fourth_percent": 0}, "nominal_atomic_percent": {"Ge": 24.0, "Sn": 8.0, "Te": 68.0}, "method": "One cell of this glass, which learned potentials quenched from the melt and DFT then relaxed. One cell's values scatter about the glass's. The melts were cooled under a load, which was chosen to bring six trial glasses near their measured densities. So fast a quench leaves more disorder than a real glass has, and the composition may really crystallise or unmix. VASP then calculated the cells in r²SCAN+rVV10 at one k-point, without spin. A cell counts as relaxed if no force is over 0.15 eV/Å. A learned potential proposes how the ions follow a strain or a field, and directions in which it slides are pinned. That can leave one cell's modulus a fifth too high. The moduli are Voigt's averages, an upper bound. Neighbours are counted within 0.4 Å of the sum of their covalent radii but not across four-membered rings, and their means are over the atoms. The mean bond length averages each kind of bond's median. The formation energy is from the elements' crystals and molecules, whose runs had their own cutoff and k-meshes, with no correction. The electrons' responses are plain r²SCAN's. The spectrum is of independent electrons on a finer mesh, with the empty bands raised by HSE06's shift. Tauc's line is fitted where α is 100,000 to 400,000 per cm. The index is at 1550 nm, from that spectrum alone. The index leaves out the defects' absorption, below the Tauc gap or under 0.25 eV in r²SCAN. A nearly gapless cell's index can be a fifth from the others'.", "check_against_measurements": {"summary": "Against measurements on chalcogenide films and glasses, this method's mean error, and its root-mean-square error in a change, were: density 3% low and 4% (32 cases, and 1 with no value); Young's modulus 14% low and 20% (32 cases); index 7% high and 11% (18 cases); dielectric constant κ 4% high and 24% (8 cases, and 2 with no value); Tauc gap 22% low and 29% (27 cases). Over amorphous materials of all sorts, they were 1% high and 2% for 50 bond lengths, and 1% high and 13% for 53 coordination numbers. Between like materials the Tauc gap did no better than predicting no change. There were too few cases to judge dielectric constant κ. No formation energy or thermal conductivity was compared.", "properties": {"density": {"bar": "met", "least_change_taken_as_resolved": "10%"}, "Young's modulus": {"bar": "missed, with an error in a change of 20%, against a bar of 13% and 44% for predicting no change", "least_change_taken_as_resolved": "22%"}, "refractive index": {"bar": "missed, with an error in a change of 11%, against a bar of 3.5% and 22% for predicting no change", "least_change_taken_as_resolved": "13%"}, "mean bond length": {"bar": "missed, with an error in a change of 2.7% among films, against a bar of 2% and 22% for predicting no change", "least_change_taken_as_resolved": "4%"}, "mean coordination number": {"bar": "missed, with an error in a change of 13% (15% among films), against a bar of 10% and 69% for predicting no change", "least_change_taken_as_resolved": "17%"}}, "failed": {"Tauc gap, between like materials": "an error in a change of 29%, against a bar of 9% and 24% for predicting no change"}}, "atoms_in_the_cell": {"Ge": 24, "Sn": 8, "Te": 68}, "density_g_per_cm3": 5.42, "youngs_modulus_gpa": 19.128, "mean_coordination": 2.8, "mean_bond_length_angstrom": 2.774, "formation_energy_ev_per_atom": 0.029, "bulk_modulus_gpa": 15.53, "shear_modulus_gpa": 7.387, "failures": [], "structure_from_the_learned_potential": {"cubic_cell_side_angstrom": 14.964, "positions_angstrom": {"Ge": [[6.508, 1.022, 4.041], [3.507, 6.852, 8.393], [10.979, 8.435, 12.668], [0.092, 13.658, 5.181], [1.118, 8.106, 0.534], [12.147, 1.999, 10.105], [8.554, 10.53, 14.675], [12.249, 3.099, 2.223], [3.847, 9.689, 2.356], [2.168, 6.202, 12.29], [10.389, 3.312, 13.349], [4.25, 14.378, 11.738], [0.579, 12.829, 12.165], [2.653, 1.206, 6.846], [0.578, 9.822, 4.216], [2.73, 9.983, 10.948], [0.541, 4.095, 3.556], [8.881, 8.159, 0.677], [10.462, 5.402, 10.325], [7.855, 12.062, 8.957], [2.849, 2.892, 12.175], [12.003, 11.905, 13.951], [11.842, 12.495, 5.802], [9.625, 4.127, 6.697]], "Sn": [[10.046, 6.768, 4.983], [13.627, 0.999, 13.501], [11.064, 13.028, 11.509], [14.46, 4.664, 14.67], [12.804, 1.38, 5.676], [5.651, 12.52, 1.657], [5.961, 0.702, 14.116], [7.085, 4.203, 1.513]], "Te": [[3.861, 9.247, 6.991], [12.239, 7.631, 10.586], [6.204, 11.365, 14.076], [8.534, 13.177, 5.114], [1.358, 1.228, 9.141], [8.853, 14.766, 12.353], [2.456, 13.697, 9.675], [6.738, 7.028, 1.735], [7.002, 6.649, 7.908], [13.68, 13.875, 7.367], [3.688, 7.959, 0.385], [9.582, 7.673, 9.082], [7.869, 4.093, 8.751], [4.028, 7.739, 11.191], [1.626, 4.434, 10.446], [12.835, 3.739, 11.902], [9.369, 10.417, 12.147], [7.371, 14.776, 1.692], [4.447, 11.027, 9.201], [1.092, 1.167, 4.736], [3.56, 1.56, 0.674], [10.265, 1.583, 3.008], [0.106, 7.621, 13.087], [5.017, 1.97, 11.07], [0.753, 7.068, 8.267], [12.927, 4.392, 4.397], [10.074, 12.395, 0.771], [6.832, 10.11, 10.431], [14.77, 6.406, 2.089], [9.834, 10.861, 3.749], [2.548, 11.214, 13.196], [8.848, 3.89, 3.736], [1.77, 11.731, 5.625], [2.662, 8.195, 4.209], [7.102, 6.734, 5.013], [4.905, 2.952, 2.799], [6.26, 10.214, 3.179], [3.081, 4.594, 14.18], [4.07, 13.978, 6.833], [6.86, 11.536, 6.535], [10.779, 0.82, 14.353], [3.771, 5.142, 5.763], [2.829, 12.013, 1.601], [7.257, 3.312, 13.911], [12.565, 9.914, 6.895], [13.242, 12.992, 3.484], [9.652, 1.228, 9.543], [9.787, 9.537, 6.246], [9.967, 1.473, 6.726], [9.186, 6.715, 13.448], [10.802, 8.115, 2.472], [1.111, 4.808, 6.37], [10.449, 12.097, 8.852], [6.898, 14.273, 9.932], [0.687, 9.975, 9.244], [4.737, 2.783, 6.906], [14.184, 13.205, 14.642], [0.085, 10.291, 1.645], [13.336, 14.761, 10.789], [4.434, 14.334, 4.08], [13.826, 10.918, 11.115], [14.529, 2.078, 1.497], [11.409, 4.8, 0.452], [12.478, 9.326, 14.577], [13.562, 8.226, 4.933], [11.851, 5.174, 7.972], [13.628, 2.94, 8.099], [1.939, 0.602, 13.134]]}}, "structure_relaxed_by_dft": {"cubic_cell_side_angstrom": 15.159, "positions_angstrom": {"Ge": [[6.452, 1.17, 4.04], [3.424, 6.918, 8.333], [11.211, 8.646, 12.895], [15.156, 13.85, 5.318], [1.135, 8.124, 0.622], [12.396, 2.001, 10.248], [8.661, 10.755, 14.878], [12.333, 3.142, 2.263], [3.917, 9.801, 2.422], [2.178, 6.118, 12.445], [10.612, 3.202, 13.503], [4.49, 14.57, 11.767], [0.609, 12.878, 12.288], [2.562, 1.229, 6.883], [0.575, 10.069, 4.336], [2.82, 9.971, 11.067], [0.372, 4.124, 3.752], [8.959, 8.377, 0.683], [10.862, 5.406, 10.862], [7.978, 12.272, 9.094], [2.931, 2.809, 12.269], [12.178, 12.128, 14.247], [11.887, 12.621, 5.665], [9.605, 4.231, 6.809]], "Sn": [[10.196, 6.983, 4.965], [14.025, 0.959, 13.667], [11.495, 13.007, 11.544], [14.561, 4.67, 14.947], [12.815, 1.423, 5.849], [5.688, 12.694, 1.731], [6.192, 0.647, 14.261], [7.282, 4.268, 1.511]], "Te": [[3.921, 9.361, 7.01], [12.426, 7.672, 10.824], [6.291, 11.585, 14.315], [8.475, 13.409, 5.205], [1.223, 1.038, 9.152], [9.346, 14.813, 12.624], [2.643, 13.877, 9.771], [6.885, 7.1, 1.725], [7.228, 6.944, 7.9], [13.599, 14.053, 7.412], [3.721, 7.944, 0.542], [9.845, 7.663, 9.12], [7.659, 4.309, 8.626], [3.989, 7.621, 11.113], [1.558, 4.332, 10.635], [13.019, 3.837, 12.001], [9.6, 10.63, 12.349], [7.392, 14.975, 1.739], [4.545, 11.041, 9.33], [0.926, 1.156, 4.809], [3.721, 1.505, 0.52], [10.324, 1.619, 2.997], [0.199, 7.672, 13.315], [5.066, 1.968, 11.062], [0.714, 7.242, 8.364], [12.943, 4.435, 4.459], [10.196, 12.447, 1.014], [6.986, 10.246, 10.535], [14.899, 6.459, 2.143], [9.84, 11.1, 3.858], [2.597, 11.209, 13.29], [8.993, 3.925, 3.786], [1.801, 12.007, 5.782], [2.652, 8.382, 4.321], [7.253, 6.974, 4.97], [4.983, 3.119, 2.68], [6.328, 10.392, 3.263], [3.169, 4.501, 14.315], [4.069, 14.23, 6.867], [6.911, 11.767, 6.712], [11.199, 0.764, 14.575], [3.587, 5.096, 5.507], [2.867, 12.114, 1.636], [7.539, 3.261, 14.14], [12.597, 10.146, 6.966], [13.507, 13.04, 3.489], [9.871, 1.22, 9.821], [9.814, 9.642, 6.349], [10.001, 1.588, 7.018], [9.404, 6.925, 13.674], [10.867, 8.417, 2.473], [1.005, 4.932, 6.449], [10.542, 12.388, 8.84], [7.203, 14.434, 10.31], [0.749, 10.029, 9.448], [4.597, 2.886, 6.863], [14.539, 13.393, 14.772], [0.204, 10.428, 1.69], [13.646, 14.987, 10.954], [4.39, 14.634, 4.095], [13.903, 11.081, 11.205], [14.621, 2.132, 1.578], [11.478, 4.822, 0.442], [12.806, 9.51, 14.743], [13.699, 8.5, 5.014], [11.759, 5.334, 8.26], [13.706, 3.032, 8.183], [2.153, 0.491, 13.308]]}}, "run_times": ["melt and quench on a learned NEP in LAMMPS, and an anneal on PET-MAD-S 1.6, 6 runs (100 atoms): 1,312 to 1,496 s each on 4 vCPUs (AMD EPYC).", "r²SCAN+rVV10 relaxation in VASP, 6 runs (100 atoms): 696 to 3,464 s each on 16 vCPUs (AMD EPYC, Intel Xeon).", "r²SCAN response to a field in VASP, with no result, 3 runs: 91 to 8,518 s each on 16 vCPUs (AMD EPYC).", "r²SCAN+rVV10 elastic constants in VASP, 6 runs (100 atoms): 749 to 1,378 s each on 16 vCPUs (AMD EPYC, Intel Xeon).", "HSE06 levels in VASP, 4 runs (100 atoms): 212 to 261 s each on 16 vCPUs (AMD EPYC).", "r²SCAN optical spectrum in VASP, 4 runs (100 atoms): 432 to 802 s each on 16 vCPUs (AMD EPYC, Intel Xeon).", "r²SCAN response to a field in VASP (100 atoms): 3,619 s on 16 vCPUs (AMD EPYC).", "r²SCAN+rVV10 force constants in VASP (100 atoms): 664 s on 16 vCPUs (Intel Xeon)."]}